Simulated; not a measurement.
{"formula": "Ba2Pt2In3Sn", "space_group": "Cm", "property": "relaxed structure and formation energy", "method": {"name": "r²SCAN", "program": "our DFT code", "known_error": "On alloys and other crystals with few anions or none in our tests, it missed measured formation enthalpies by 0.05 eV per atom and volumes by 1.5% on average. Its competing phases and elements may have used any of our builds. Put on one zero, their energies agreed within 0.13 meV per atom in nine of ten, but about one magnetic run in fifty ended in another state."}, "notes": ["A learned potential took the relaxation's first steps, and DFT finished it. No distortion of lower symmetry was looked for, except any that an order of spins or orbitals brings, so the crystal may be unstable against one.", "The values with spin–orbit coupling rest on a further run, with no atom moved. All the others leave it out. In our tests on six compounds, our DFT code and VASP differed by 0.01 eV per atom on average in the coupling's effect on the formation energy.", "The hull is built from a list of measured and predicted phases of these elements, in the same method. Most of those were relaxed by a learned potential and then loosely by DFT, which in a few left the potential's cell as it was.", "In our tests the cohesive energies of 22 transition metals missed by 0.4 eV per atom on average, and a compound carries its elements' errors in proportion.", "The states at the Fermi level are averaged over about 0.1 eV.", "A label such as Ba1 counts that element's sites, in the structure's order.", "The formation energy is relative to bcc Ba, fcc Pt, tetragonal In and grey Sn.", "Our list of phases has no other structure of this formula, so none was compared.", "r²SCAN puts grey tin, the reference for Sn, about 0.1 eV per atom too far below white tin, the metal (against the real difference in Mehl et al., arXiv:2010.07168). So a metal's formation energy can be about 0.1 eV too high for each Sn atom, as our fit to measured intermetallics also finds, with a wide scatter. That changes its energy above the hull only where elemental Sn is a competing phase."], "structure": {"cell": {"a": 12.3, "b": 4.498, "c": 7.901, "beta": 89.92}, "sites": [["Ba", "2a", 0, 0, 0], ["Ba", "2a", 0.1015, 0, 0.5028], ["Pt", "2a", 0.2734, 0, 0.9956], ["Pt", "2a", 0.8254, 0, 0.5025], ["In", "2a", 0.3825, 0, 0.305], ["In", "2a", 0.3871, 0, 0.692], ["In", "2a", 0.7161, 0, 0.194], ["Sn", "2a", 0.718, 0, 0.8084]], "relaxed_in": "r²SCAN", "before_relaxation": {"source": "a calculated one from the Open Quantum Materials Database", "space_group": "Cm", "cell": {"a": 11.856, "b": 4.563, "c": 8.002, "beta": 90.09}, "sites": [["Ba", "2a", 0, 0, 0], ["Ba", "2a", 0.1105, 0, 0.5001], ["Pt", "2a", 0.276, 0, 0.9938], ["Pt", "2a", 0.8325, 0, 0.5012], ["In", "2a", 0.393, 0, 0.3026], ["In", "2a", 0.3971, 0, 0.6921], ["In", "2a", 0.715, 0, 0.1932], ["Sn", "2a", 0.7167, 0, 0.8053]]}}, "values": {"formation_energy_eV_per_atom": -0.786, "energy_above_hull_meV_per_atom": 14, "cohesive_energy_eV_per_atom": 4.02, "band_gap_eV": 0.0, "states_at_fermi_level_per_eV_per_atom": 0.51, "unenhanced_sommerfeld_coefficient_mJ_per_K2_per_mol_of_atoms": 1.2, "density_g_per_cm3": 8.57, "volume_Å3_per_atom": 27.32, "magnetic_order": "none", "formation_energy_with_spin_orbit_eV_per_atom": -0.771, "band_gap_with_spin_orbit_eV": 0.0, "states_at_fermi_level_with_spin_orbit_per_eV_per_atom": 0.51, "dimensions_of_bonding": 3, "is_polar": true, "nearest_neighbours_Å": {"Pt–Sn": 2.75, "Pt–In": 2.78, "Ba–Pt": 3.36}, "neighbours": {"Ba1": "3 Pt (1 at 3.36 and 2 at 3.58 Å), 7 In (2 at 3.59, 2 at 3.60 and 3 at 3.81 Å), 3 Sn (1 at 3.79 and 2 at 3.81 Å) and 2 Ba at 4.12 and 4.17 Å", "Ba2": "3 Pt (1 at 3.40 and 2 at 3.56 Å), 2 Sn at 3.60 Å, 8 In at 3.60 to 3.84 Å and 2 Ba at 4.12 and 4.17 Å", "Pt1": "4 In (1 at 2.78, 1 at 2.79 and 2 at 2.83 Å), 2 Sn at 2.78 Å and 3 Ba (1 at 3.36 and 2 at 3.58 Å)", "Pt2": "1 Sn at 2.75 Å, 5 In (1 at 2.78, 2 at 2.81 and 2 at 2.83 Å) and 3 Ba (1 at 3.40 and 2 at 3.56 Å)", "In1": "3 Pt (1 at 2.79 and 2 at 2.83 Å), 3 In (1 at 3.06 and 2 at 3.17 Å) and 5 Ba (2 at 3.60, 1 at 3.79 and 2 at 3.84 Å)", "In2": "3 Pt (1 at 2.78 and 2 at 2.81 Å), 1 In at 3.06 Å, 2 Sn at 3.20 Å and 5 Ba (2 at 3.59, 2 at 3.77 and 1 at 3.82 Å)", "In3": "3 Pt (1 at 2.78 and 2 at 2.83 Å), 1 Sn at 3.05 Å, 2 In at 3.17 Å and 5 Ba (2 at 3.60 and 3 at 3.81 Å)", "Sn": "3 Pt (1 at 2.75 and 2 at 2.78 Å), 3 In (1 at 3.05 and 2 at 3.20 Å) and 5 Ba (2 at 3.60, 1 at 3.79 and 2 at 3.81 Å)"}, "lowest_mixture_of_other_formulas": [{"formula": "BaPtIn2", "space_group": "Cmcm", "share_of_atoms": 0.5, "formation_energy_eV_per_atom": -0.779, "structure_is_from": "the Materials Project"}, {"formula": "BaPtIn2Sn", "space_group": "I4mm", "share_of_atoms": 0.312, "formation_energy_eV_per_atom": -0.735, "structure_is_by_analogy": true}, {"formula": "BaPtSn", "space_group": "P2_13", "share_of_atoms": 0.188, "formation_energy_eV_per_atom": -0.963, "structure_is_by_analogy": true}], "energy_above_that_mixture_meV_per_atom": 14}, "notes_on_the_results": {"notes": ["No moments survive from a start with parallel spins."]}, "run_times": {"relaxation_and_ground_state": ["The learned potential PET-MAD, first guess at the structure, which DFT may not use (8 atoms): 11 s on 4 vCPUs (AMD EPYC).", "Our DFT code, r²SCAN single point, 3 runs (8 atoms): from 17 s (144 k-points, light settings) to 30 s (144 k-points, spin-polarised, light settings) on 4 vCPUs (AMD EPYC), summing to 65 s.", "Our DFT code, r²SCAN single point (8 atoms, 384 k-points): 14 s on 16 vCPUs (AMD EPYC).", "Our DFT code, r²SCAN relaxation (8 atoms, 162 k-points, 5 steps): 16 s on 16 vCPUs (AMD EPYC).", "Our DFT code, r²SCAN single point with band energies (8 atoms, 225 k-points, bands at 264 k-points): 22 s on 16 vCPUs (AMD EPYC).", "Our DFT code, r²SCAN single point with density of states (8 atoms, 96 k-points, 768-point k-mesh for the density of states): 17 s on 16 vCPUs (AMD EPYC).", "Our DFT code, r²SCAN+SOC single point with density of states (8 atoms, 96 k-points, 768-point k-mesh for the density of states): 45 s on 16 vCPUs (AMD EPYC).", "Together these used 35 vCPU-minutes."]}}